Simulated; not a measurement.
{"formula": "Bi2SiO5", "space_group": "Cmc2_1", "property": "refractive index and optical absorption", "method": {"name": "r²SCAN with spin–orbit coupling, by independent particles, with the shift that would give HSE06's gap without the coupling, and without excitons, local fields or phonons", "program": "dft", "known_error": "In our tests it missed 15 measured gaps of compounds of Tl, Pb or Bi by 0.4 eV on average, mostly too low, and eight refractive indices were 4% too high."}, "notes": ["Each transition is smeared by 0.1 eV, which limits how well an onset is placed.", "The remaining notes are on the crystal's structure and ground state.", "With spin–orbit coupling a gap in r²SCAN is usually too narrow, so it needn't be nearer the real one than the gap without."], "structure": {"cell": {"a": 15.232, "b": 5.491, "c": 5.341}, "sites": [["Bi", "8b", 0.1654, 0.2186, 0], ["Si", "4a", 0, 0.3224, 0.4383], ["O", "4a", 0, 0.4777, 0.7037], ["O", "8b", 0.0909, 0.1742, 0.418], ["O", "8b", 0.2512, 0.4865, 0.2249]], "relaxed_in": "r²SCAN", "starting_structure": "a calculated one from the Materials Project"}, "values": {"refractive_index_at_long_wavelengths": 2.15, "electronic_permittivity": 4.63, "refractive_index_at_589_nm": 2.22, "refractive_index_at_589_nm_by_polarisation": {"along a": 2.16, "along b": 2.24, "along c": 2.26}, "birefringence_at_long_wavelengths": 0.09, "birefringence_at_589_nm": 0.101, "abbe_number": 23, "onset_of_direct_absorption_at_1_per_μm_eV": 3.81, "onset_above_band_gap_eV": 0.14, "onset_of_direct_absorption_at_10_per_μm_eV": 4.88, "direct_absorption_at_589_nm_per_μm": 0, "efficiency_of_an_ideal_solar_cell_0.5_μm_thick_by_direct_absorption_percent": 0.3}, "ground_state": {"method": "r²SCAN", "program": "dft", "energy_above_hull_meV_per_atom": 11, "magnetic_order": "none"}, "notes_on_the_results": {"notes": ["Every transition is moved up by 0.71 eV, which without the coupling would make the least direct gap 4.02 eV, as in HSE06. The coupling narrows r²SCAN's least direct gap by 0.28 eV, to 3.03 eV, which the shift makes 3.74 eV. It narrows r²SCAN's band gap by 0.34 eV, and the same change turns the 4.02 eV in HSE06 into 3.67 eV.", "Some polarisation reaches 1 per μm at 3.74 eV, and at 4.45 eV all of them do, a spread of 0.70 eV. By axis, it is first reached at 3.74 eV along a, 4.45 eV along b and 4.10 eV along c.", "Up to 11 eV, the mean ε₂, smoothed, has peaks of 8.0 at 5.6 eV, 6.0 at 7.4 eV and 6.4 at 8.6 eV.", "Without the coupling, by the same functional and shift, absorption would reach 1 per μm at 4.11 eV, which is 0.09 eV above its band gap of 4.02 eV; the spread between polarisations would be 1.02 eV; the index at 589 nm would be 2.16; the Abbe number would be 28.6; a film's efficiency would be 0.0%.", "The remaining notes are on the crystal's structure and ground state.", "Without spin–orbit coupling, a wide gap in r²SCAN of an oxide of Bi is typically within about 10% of the measured edge of absorption."]}, "run_times": {"this_property": ["HSE06 single point (16 atoms, 24 k-points): 29 s on 16 vCPUs (AMD EPYC).", "r²SCAN+SOC single point with band energies (16 atoms, 36 k-points, with a search for the band edges): 3.2 min on 16 vCPUs (Intel Xeon).", "r²SCAN+SOC single point with independent-particle optics (16 atoms, 162 k-points, 1,296-point k-mesh for the optics, 98 empty bands): 14 min on 16 vCPUs (AMD EPYC).", "r²SCAN single point with independent-particle optics (16 atoms, 162 k-points, 1,296-point k-mesh for the optics, 49 empty bands): 2.9 min on 16 vCPUs (Intel Xeon).", "r²SCAN single point with independent-particle optics (16 atoms, 72 k-points, 49 empty bands): 6.8 min on 4 vCPUs (AMD EPYC).", "Together these used 5.9 vCPU-hours."]}}